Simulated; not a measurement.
{"formula": "HoCuW2O8", "space_group": "P2/c", "property": "orbital make-up of the electronic states", "method": {"name": "r²SCAN, with Löwdin's projections of the states", "program": "our DFT code", "known_error": "In our tests on 61 crystals, our DFT code and VASP agreed within 0.05 eV on a centre and 1 point on a share nine times in ten, but another choice of orbitals often changes a share by 10 to 60% of itself, and typically moves a centre by 0.1 eV, or by 0.3 for an early metal's d and 0.7 for a metal's p."}, "notes": ["Our DFT code projects the states on free atoms' orbitals, made orthogonal by Löwdin's method, and our own script averages over energy, so counts and shares are approximate.", "A shell's centre is the mean energy of the middle 80% of its filled states, over all its element's atoms, and its marks are the means around their 10% and 90% points. Its count includes its share of the bonds, so a formally empty shell has one too.", "What a shell has below the lowest energy that is counted, as in the 2s bands of N, O and F, is left out, so its count can be short.", "Energies are from the valence-band top, and states are counted down to −12 eV. A shell may have gaps between its marks, so its centre is a mean and needn't be a level. Weight in a distant band can pull a mark far out, and the centre too.", "The shares of the highest filled and the lowest empty state are means over any states that are degenerate with them. Those within 0.3 eV can differ, since a flatter band nearby can outweigh that state.", "The rest of the states lies in shells that aren't named, such as most elements' outer s, or in no orbital, as between the atoms. Most metals' empty p shells aren't projected on, so their neighbours' counts and shares take in part of that weight.", "The d shell of Ho is wide enough to take in part of the neighbours' states, so its weight in the filled states can be too high.", "These states are calculated without spin–orbit coupling, which would split W 5d.", "The remaining notes are on the crystal's structure and ground state.", "Ho is calculated as trivalent, with its 4f electrons held in the core, so their moment and levels are left out. Its PAW file is pslibrary's, regenerated with an added f projector that was set by agreement with VASP.", "r²SCAN binds monovalent Cu in oxides too weakly against divalent Cu and the metal, by about 0.1 eV for each Cu atom in our test against measurement. So it makes Cu₂O unstable against CuO and Cu, though the real one is stable.", "r²SCAN puts Cu's and Ag's filled d levels too high, so such a compound's gap is typically 0.8 to 1.5 eV too narrow, and can close.", "The ground state's values with spin–orbit coupling are our DFT code's without it, plus the changes that VASP finds in r²SCAN, since our DFT code can't add it with our PAW files that hold 4f electrons in the core."], "structure": {"cell": {"a": 4.988, "b": 5.839, "c": 10.834, "beta": 113.55}, "sites": [["Ho", "2e", 0, 0.1925, 0.25], ["Cu", "2f", 0.5, 0.785, 0.25], ["W", "4g", 0.235, 0.3214, 0.9836], ["O", "4g", 0.1482, 0.4175, 0.615], ["O", "4g", 0.2115, 0.1286, 0.1075], ["O", "4g", 0.2716, 0.1312, 0.861], ["O", "4g", 0.3512, 0.3861, 0.4068]], "relaxed_in": "r²SCAN", "starting_structure": "a measured one from the Crystallography Open Database"}, "values": {"filled_shells": {"Ho 5d": {"electrons_per_atom": 1.1, "centre_eV": -5.82, "lower_mark_eV": -7.8, "upper_mark_eV": -3.7}, "Cu 3d": {"electrons_per_atom": 9.7, "centre_eV": -0.8, "lower_mark_eV": -2.6, "upper_mark_eV": -0.3}, "W 5d": {"electrons_per_atom": 3.1, "centre_eV": -6.65, "lower_mark_eV": -7.9, "upper_mark_eV": -3.5}, "O 2p": {"electrons_per_atom": 4.9, "centre_eV": -5.13, "lower_mark_eV": -7.5, "upper_mark_eV": -3.4}}, "shares_within_0.3_eV_of_the_valence_band_top_percent": {"Cu 3d": 76, "O 2p": 13, "W 5d": 7, "the rest": 3}, "shares_within_0.3_eV_of_the_conduction_band_bottom_percent": {"W 5d": 67, "O 2p": 21, "Ho 5d": 4, "Cu 3d": 2, "the rest": 6}, "shares_of_the_highest_filled_state_percent": {"Cu 3d": 71, "O 2p": 21, "W 5d": 5, "the rest": 2}, "shares_of_the_lowest_empty_state_percent": {"W 5d": 68, "O 2p": 17, "Ho 5d": 5, "Cu 3d": 2, "the rest": 8}}, "ground_state": {"method": "r²SCAN", "program": "our DFT code", "energy_above_hull_meV_per_atom": 16, "magnetic_order_without_4f_moments": "none"}, "run_times": {"this_property": ["Our DFT code, r²SCAN single point with density of states (24 atoms, 75 k-points, 660-point k-mesh for the density of states): 52 s on 16 vCPUs (AMD EPYC)."]}}